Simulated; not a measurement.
{"material": "amorphous B₀.₈Ti₀.₂O₁.₁₆N₀.₂₉ on GaN", "family": "amorphous insulators on GaN and silicon carbide", "design": {"channel": "GaN", "host": "B", "guest": "Ti", "share": 0.2, "nitrogen": 0.2}, "what": "one periodic stack of amorphous B₀.₈Ti₀.₂O₁.₁₆N₀.₂₉ and GaN(0001), with two interfaces", "formula": "Ga120Ti11B44H18N138O70", "method": "Quenched from the melt with the learned potential PET-MAD, and partly relaxed in r²SCAN with the channel's inner planes held. The barriers use this stack's line-up, HSE06 edges for the channel, and dielectric-dependent PBE0 edges for the vibrating glass. The channel is two mirrored halves, whose backs are capped with hydrogen and face each other across a gap.", "check_against_measurements": {"summary": "Barriers for holes were compared with 18 photoemission values from three groups, mostly of simple oxides on GaN. A change of insulator within one group's values was 0.63 eV off, against 1.03 eV for predicting no change, but among the metal oxides alone it was hardly better than predicting no change. Barriers for electrons failed the same check (1.6 eV off, no better than no change), and oxynitrides, the interface's own dipole and the other properties are unchecked.", "properties": {"barrier for holes": {"bar": "missed, with an error in a change of 0.63 eV, where 0.5 was allowed and predicting no change gives 1.03", "least_change_taken_as_resolved": "0.65 eV"}}, "failed": {"barrier for electrons": "an error in a change of 1.63 eV, against a bar of 0.50 and 1.60 for predicting no change"}}, "known_limit": "Against 12 measured cases on GaN and SiC, ten of this method's conduction edges were within about 0.8 eV, as often high as low. MgO's was about 3 eV too low, and that of an oxide of Al and Ti 1.5 eV too high. So a change in the barrier for electrons between insulators was no better than predicting none.", "caveats": ["By our own rule, a cell is partly crystallised if its cations' strongest Bragg peak is over half a perfect crystal's. Glassy ones have 0.15 to 0.4 of it, and some lie between.", "The hybrid's gaps of these glasses can miss those of real films by about 2 eV either way. Silica's is 9.9 eV against a measured 8.9 (Afanas'ev and Stesmans, 2000), and MgO's barriers on GaN are 2.3 eV for holes and 0.1 for electrons, against a measured 1.2 and 2.8 (Supardan and colleagues, 2019)."], "quench_ps": 14.1, "partly_crystallised": false, "strongest_bragg_peak_of_the_cations": 0.144, "barriers_ev": {"electrons": 3.076, "holes": -0.305}, "r2scan_gap_at_one_k_point_ev": 0.725, "largest_force_left_ev_angstrom": 0.159, "structure_from_learned_potential": {"lattice_angstrom": [[9.567, 5.524, 0.0], [-9.567, 5.524, 0.0], [0.0, 0.0, 46.944]], "sites_fractional": [["Ga", 0.9934, 0.4941, 0.5958], ["Ga", 0.1646, 0.8294, 0.5957], ["Ga", 0.9824, 0.9862, 0.6002], ["Ga", 0.156, 0.3239, 0.5991], ["Ga", 0.327, 0.6629, 0.5946], ["Ga", 0.3229, 0.1572, 0.6021], ["Ga", 0.4957, 0.4948, 0.5908], ["Ga", 0.6574, 0.828, 0.5958], ["Ga", 0.4968, 0.9981, 0.5947], ["Ga", 0.6594, 0.3244, 0.5986], ["Ga", 0.8315, 0.6664, 0.5982], ["Ga", 0.8369, 0.1617, 0.5949], ["N", 0.1583, 0.659, 0.5825], ["N", 0.33, 0.9989, 0.5835], ["N", 0.1576, 0.1576, 0.5872], ["N", 0.3284, 0.4951, 0.5838], ["N", 0.4902, 0.829, 0.5824], ["N", 0.492, 0.3252, 0.5848], ["N", 0.6625, 0.6628, 0.5837], ["N", 0.8223, 0.9889, 0.5817], ["N", 0.6684, 0.164, 0.5836], ["N", 0.8261, 0.4946, 0.5861], ["N", 0.9979, 0.8298, 0.5841], ["N", 0.9992, 0.334, 0.5828], ["Ga", 0.1653, 0.666, 0.5413], ["Ga", 0.3327, 0.0005, 0.5421], ["Ga", 0.1656, 0.1648, 0.5439], ["Ga", 0.3314, 0.4991, 0.5414], ["Ga", 0.4993, 0.8334, 0.5411], ["Ga", 0.4985, 0.3299, 0.5422], ["Ga", 0.6677, 0.6678, 0.5415], ["Ga", 0.8328, 0.9987, 0.5413], ["Ga", 0.6677, 0.1665, 0.5419], ["Ga", 0.8323, 0.4994, 0.5427], ["Ga", 0.9998, 0.8339, 0.5426], ["Ga", 0.0005, 0.3337, 0.5415], ["N", 0.0, 0.5, 0.5287], ["N", 0.1667, 0.8333, 0.5287], ["N", 0.0, 0.0, 0.5287], ["N", 0.1667, 0.3333, 0.5287], ["N", 0.3333, 0.6667, 0.5287], ["N", 0.3333, 0.1667, 0.5287], ["N", 0.5, 0.5, 0.5287], ["N", 0.6667, 0.8333, 0.5287], ["N", 0.5, 0.0, 0.5287], ["N", 0.6667, 0.3333, 0.5287], ["N", 0.8333, 0.6667, 0.5287], ["N", 0.8333, 0.1667, 0.5287], ["Ga", 0.0, 0.5, 0.487], ["Ga", 0.1667, 0.8333, 0.487], ["Ga", 0.0, 0.0, 0.487], ["Ga", 0.1667, 0.3333, 0.487], ["Ga", 0.3333, 0.6667, 0.487], ["Ga", 0.3333, 0.1667, 0.487], ["Ga", 0.5, 0.5, 0.487], ["Ga", 0.6667, 0.8333, 0.487], ["Ga", 0.5, 0.0, 0.487], ["Ga", 0.6667, 0.3333, 0.487], ["Ga", 0.8333, 0.6667, 0.487], ["Ga", 0.8333, 0.1667, 0.487], ["N", 0.1667, 0.6667, 0.4734], ["N", 0.3333, 1.0, 0.4734], ["N", 0.1667, 0.1667, 0.4734], ["N", 0.3333, 0.5, 0.4734], ["N", 0.5, 0.8333, 0.4734], ["N", 0.5, 0.3333, 0.4734], ["N", 0.6667, 0.6667, 0.4734], ["N", 0.8333, 1.0, 0.4734], ["N", 0.6667, 0.1667, 0.4734], ["N", 0.8333, 0.5, 0.4734], ["N", 0.0, 0.8333, 0.4734], ["N", 1.0, 0.3333, 0.4734], ["Ga", 0.1667, 0.6667, 0.4317], ["Ga", 0.3333, 1.0, 0.4317], ["Ga", 0.1667, 0.1667, 0.4317], ["Ga", 0.3333, 0.5, 0.4317], ["Ga", 0.5, 0.8333, 0.4317], ["Ga", 0.5, 0.3333, 0.4317], ["Ga", 0.6667, 0.6667, 0.4317], ["Ga", 0.8333, 1.0, 0.4317], ["Ga", 0.6667, 0.1667, 0.4317], ["Ga", 0.8333, 0.5, 0.4317], ["Ga", 0.0, 0.8333, 0.4317], ["Ga", 1.0, 0.3333, 0.4317], ["N", 0.0, 0.5, 0.4181], ["N", 0.1667, 0.8333, 0.4181], ["N", 0.0, 0.0, 0.4181], ["N", 0.1667, 0.3333, 0.4181], ["N", 0.3333, 0.6667, 0.4181], ["N", 0.3333, 0.1667, 0.4181], ["N", 0.5, 0.5, 0.4181], ["N", 0.6667, 0.8333, 0.4181], ["N", 0.5, 0.0, 0.4181], ["N", 0.6667, 0.3333, 0.4181], ["N", 0.8333, 0.6667, 0.4181], ["N", 0.8333, 0.1667, 0.4181], ["Ga", 0.0, 0.5, 0.3764], ["Ga", 0.1667, 0.8333, 0.3764], ["Ga", 0.0, 0.0, 0.3764], ["Ga", 0.1667, 0.3333, 0.3764], ["Ga", 0.3333, 0.6667, 0.3764], ["Ga", 0.3333, 0.1667, 0.3764], ["Ga", 0.5, 0.5, 0.3764], ["Ga", 0.6667, 0.8333, 0.3764], ["Ga", 0.5, 0.0, 0.3764], ["Ga", 0.6667, 0.3333, 0.3764], ["Ga", 0.8333, 0.6667, 0.3764], ["Ga", 0.8333, 0.1667, 0.3764], ["N", 0.1667, 0.6667, 0.3627], ["N", 0.3333, 1.0, 0.3627], ["N", 0.1667, 0.1667, 0.3627], ["N", 0.3333, 0.5, 0.3627], ["N", 0.5, 0.8333, 0.3627], ["N", 0.5, 0.3333, 0.3627], ["N", 0.6667, 0.6667, 0.3627], ["N", 0.8333, 1.0, 0.3627], ["N", 0.6667, 0.1667, 0.3627], ["N", 0.8333, 0.5, 0.3627], ["N", 0.0, 0.8333, 0.3627], ["N", 1.0, 0.3333, 0.3627], ["H", 0.3333, 1.0, 0.341], ["H", 0.1667, 0.1667, 0.341], ["H", 0.3333, 0.5, 0.341], ["H", 0.5, 0.8333, 0.341], ["H", 0.6667, 0.6667, 0.341], ["H", 0.6667, 0.1667, 0.341], ["H", 0.8333, 0.5, 0.341], ["H", 0.0, 0.8333, 0.341], ["H", 1.0, 0.3333, 0.341], ["Ga", 0.9993, 0.5004, 0.003], ["Ga", 0.1663, 0.836, 0.0029], ["Ga", 0.0074, 0.0056, 0.0039], ["Ga", 0.1573, 0.3252, 0.9989], ["Ga", 0.3237, 0.6576, 0.0005], ["Ga", 0.3397, 0.1744, 0.9999], ["Ga", 0.488, 0.5048, 0.0009], ["Ga", 0.677, 0.8471, 0.9955], ["Ga", 0.504, 0.9997, 0.9963], ["Ga", 0.6781, 0.34, 0.9998], ["Ga", 0.8308, 0.6698, 0.0041], ["Ga", 0.8254, 0.1544, 0.0002], ["N", 0.165, 0.6699, 0.0144], ["N", 0.3361, 0.0037, 0.0116], ["N", 0.1759, 0.1713, 0.0148], ["N", 0.3195, 0.4931, 0.0159], ["N", 0.4986, 0.8297, 0.0104], ["N", 0.5077, 0.3415, 0.0118], ["N", 0.662, 0.6693, 0.0127], ["N", 0.8389, 0.9983, 0.0158], ["N", 0.6635, 0.1668, 0.013], ["N", 0.8366, 0.5069, 0.015], ["N", 0.0005, 0.8331, 0.0156], ["N", 0.9916, 0.3286, 0.013], ["Ga", 0.1673, 0.6671, 0.0562], ["Ga", 0.3352, 0.0016, 0.0548], ["Ga", 0.1687, 0.1684, 0.056], ["Ga", 0.3311, 0.4987, 0.0563], ["Ga", 0.5009, 0.8333, 0.0537], ["Ga", 0.5016, 0.3349, 0.0547], ["Ga", 0.6651, 0.6678, 0.055], ["Ga", 0.8329, 0.999, 0.0562], ["Ga", 0.666, 0.1662, 0.0549], ["Ga", 0.8333, 0.5003, 0.0565], ["Ga", 0.0002, 0.8336, 0.0569], ["Ga", 0.9991, 0.3315, 0.0552], ["N", 0.0, 0.5, 0.069], ["N", 0.1667, 0.8333, 0.069], ["N", 0.0, 0.0, 0.069], ["N", 0.1667, 0.3333, 0.069], ["N", 0.3333, 0.6667, 0.069], ["N", 0.3333, 0.1667, 0.069], ["N", 0.5, 0.5, 0.069], ["N", 0.6667, 0.8333, 0.069], ["N", 0.5, 0.0, 0.069], ["N", 0.6667, 0.3333, 0.069], ["N", 0.8333, 0.6667, 0.069], ["N", 0.8333, 0.1667, 0.069], ["Ga", 0.0, 0.5, 0.1106], ["Ga", 0.1667, 0.8333, 0.1106], ["Ga", 0.0, 0.0, 0.1106], ["Ga", 0.1667, 0.3333, 0.1106], ["Ga", 0.3333, 0.6667, 0.1106], ["Ga", 0.3333, 0.1667, 0.1106], ["Ga", 0.5, 0.5, 0.1106], ["Ga", 0.6667, 0.8333, 0.1106], ["Ga", 0.5, 0.0, 0.1106], ["Ga", 0.6667, 0.3333, 0.1106], ["Ga", 0.8333, 0.6667, 0.1106], ["Ga", 0.8333, 0.1667, 0.1106], ["N", 0.1667, 0.6667, 0.1243], ["N", 0.3333, 1.0, 0.1243], ["N", 0.1667, 0.1667, 0.1243], ["N", 0.3333, 0.5, 0.1243], ["N", 0.5, 0.8333, 0.1243], ["N", 0.5, 0.3333, 0.1243], ["N", 0.6667, 0.6667, 0.1243], ["N", 0.8333, 1.0, 0.1243], ["N", 0.6667, 0.1667, 0.1243], ["N", 0.8333, 0.5, 0.1243], ["N", 0.0, 0.8333, 0.1243], ["N", 1.0, 0.3333, 0.1243], ["Ga", 0.1667, 0.6667, 0.166], ["Ga", 0.3333, 1.0, 0.166], ["Ga", 0.1667, 0.1667, 0.166], ["Ga", 0.3333, 0.5, 0.166], ["Ga", 0.5, 0.8333, 0.166], ["Ga", 0.5, 0.3333, 0.166], ["Ga", 0.6667, 0.6667, 0.166], ["Ga", 0.8333, 1.0, 0.166], ["Ga", 0.6667, 0.1667, 0.166], ["Ga", 0.8333, 0.5, 0.166], ["Ga", 0.0, 0.8333, 0.166], ["Ga", 1.0, 0.3333, 0.166], ["N", 0.0, 0.5, 0.1796], ["N", 0.1667, 0.8333, 0.1796], ["N", 0.0, 0.0, 0.1796], ["N", 0.1667, 0.3333, 0.1796], ["N", 0.3333, 0.6667, 0.1796], ["N", 0.3333, 0.1667, 0.1796], ["N", 0.5, 0.5, 0.1796], ["N", 0.6667, 0.8333, 0.1796], ["N", 0.5, 0.0, 0.1796], ["N", 0.6667, 0.3333, 0.1796], ["N", 0.8333, 0.6667, 0.1796], ["N", 0.8333, 0.1667, 0.1796], ["Ga", 0.0, 0.5, 0.2213], ["Ga", 0.1667, 0.8333, 0.2213], ["Ga", 0.0, 0.0, 0.2213], ["Ga", 0.1667, 0.3333, 0.2213], ["Ga", 0.3333, 0.6667, 0.2213], ["Ga", 0.3333, 0.1667, 0.2213], ["Ga", 0.5, 0.5, 0.2213], ["Ga", 0.6667, 0.8333, 0.2213], ["Ga", 0.5, 0.0, 0.2213], ["Ga", 0.6667, 0.3333, 0.2213], ["Ga", 0.8333, 0.6667, 0.2213], ["Ga", 0.8333, 0.1667, 0.2213], ["N", 0.1667, 0.6667, 0.2349], ["N", 0.3333, 1.0, 0.2349], ["N", 0.1667, 0.1667, 0.2349], ["N", 0.3333, 0.5, 0.2349], ["N", 0.5, 0.8333, 0.2349], ["N", 0.5, 0.3333, 0.2349], ["N", 0.6667, 0.6667, 0.2349], ["N", 0.8333, 1.0, 0.2349], ["N", 0.6667, 0.1667, 0.2349], ["N", 0.8333, 0.5, 0.2349], ["N", 0.0, 0.8333, 0.2349], ["N", 1.0, 0.3333, 0.2349], ["H", 0.3333, 1.0, 0.2567], ["H", 0.1667, 0.1667, 0.2567], ["H", 0.3333, 0.5, 0.2567], ["H", 0.5, 0.8333, 0.2567], ["H", 0.6667, 0.6667, 0.2567], ["H", 0.6667, 0.1667, 0.2567], ["H", 0.8333, 0.5, 0.2567], ["H", 0.0, 0.8333, 0.2567], ["H", 1.0, 0.3333, 0.2567], ["B", 0.5346, 0.0768, 0.9344], ["O", 0.3896, 0.4616, 0.7776], ["O", 0.0268, 0.4808, 0.6406], ["Ti", 0.8557, 0.1454, 0.6996], ["O", 0.0116, 0.944, 0.7214], ["N", 0.4203, 0.4945, 0.9626], ["O", 0.0069, 0.5164, 0.9617], ["Ti", 0.2347, 0.37, 0.7558], ["B", 0.3226, 0.1852, 0.7503], ["Ti", 0.7292, 0.9959, 0.9302], ["O", 0.6839, 0.611, 0.9258], ["B", 0.381, 0.6393, 0.8473], ["O", 0.4655, 0.8244, 0.6864], ["B", 0.0653, 0.9053, 0.893], ["N", 0.0912, 0.4173, 0.7665], ["N", 0.26, 0.5936, 0.9623], ["O", 0.7498, 0.3727, 0.9629], ["B", 0.5106, 0.1145, 0.8435], ["B", 0.2729, 0.3761, 0.8504], ["B", 0.0905, 0.5382, 0.7557], ["B", 0.1632, 0.4976, 0.6392], ["O", 0.1544, 0.8988, 0.9132], ["O", 0.1391, 0.0206, 0.8077], ["O", 0.3125, 0.8359, 0.7213], ["B", 0.0155, 0.1117, 0.951], ["B", 0.0147, 0.6024, 0.7093], ["N", 0.4816, 0.3745, 0.9229], ["O", 0.8129, 0.5704, 0.7436], ["O", 0.3664, 0.0321, 0.6846], ["O", 0.3667, 0.2375, 0.9585], ["N", 0.3605, 0.1367, 0.6407], ["B", 0.2888, 0.0704, 0.6673], ["B", 0.6227, 0.476, 0.914], ["B", 0.7653, 0.221, 0.7547], ["Ti", 0.899, 0.7584, 0.7368], ["B", 0.9498, 0.4329, 0.6689], ["O", 0.899, 0.3014, 0.6755], ["N", 0.5348, 0.6007, 0.6938], ["O", 0.1948, 0.3992, 0.6357], ["Ti", 0.9856, 0.2616, 0.7897], ["O", 0.9531, 0.5401, 0.6836], ["O", 0.1799, 0.8083, 0.634], ["N", 0.1073, 0.587, 0.823], ["B", 0.868, 0.4184, 0.9471], ["B", 0.2201, 0.734, 0.6488], ["N", 0.4808, 0.6784, 0.87], ["B", 0.6722, 0.7031, 0.6964], ["B", 0.2024, 0.9419, 0.8016], ["B", 0.8695, 0.0398, 0.6436], ["O", 0.4606, 0.1383, 0.9217], ["O", 0.837, 0.4392, 0.7991], ["O", 0.9296, 0.1593, 0.6278], ["O", 0.3944, 0.7439, 0.8293], ["B", 0.0703, 0.0805, 0.7956], ["O", 0.6353, 0.9093, 0.8357], ["B", 0.1438, 0.8045, 0.9327], ["B", 0.7293, 0.883, 0.7352], ["O", 0.8734, 0.614, 0.8454], ["B", 0.1457, 0.5993, 0.95], ["N", 0.6603, 0.1098, 0.9197], ["N", 0.4029, 0.2428, 0.7767], ["O", 0.972, 0.7814, 0.8816], ["O", 0.8996, 0.8183, 0.7729], ["N", 0.4633, 0.1958, 0.8267], ["O", 0.6721, 0.2688, 0.755], ["Ti", 0.9145, 0.4821, 0.8345], ["B", 0.9458, 0.0467, 0.8977], ["B", 0.992, 0.8567, 0.9603], ["O", 0.8009, 0.1782, 0.7786], ["N", 0.0181, 0.9916, 0.9633], ["O", 0.8179, 0.6756, 0.6365], ["O", 0.2664, 0.6419, 0.6355], ["N", 0.8936, 0.928, 0.6369], ["B", 0.1828, 0.1544, 0.874], ["O", 0.3918, 0.6071, 0.9196], ["B", 0.8286, 0.7888, 0.6499], ["O", 0.4642, 0.9795, 0.8353], ["N", 0.0697, 0.0378, 0.8877], ["Ti", 0.7296, 0.2896, 0.8919], ["B", 0.4997, 0.8801, 0.8335], ["O", 0.5888, 0.1713, 0.8667], ["B", 0.7327, 0.7048, 0.9472], ["O", 0.1618, 0.6937, 0.9288], ["O", 0.2991, 0.149, 0.8652], ["O", 0.2797, 0.0519, 0.742], ["B", 0.851, 0.9076, 0.7794], ["B", 0.4058, 0.1514, 0.7979], ["B", 0.4205, 0.3856, 0.9487], ["O", 0.9213, 0.0118, 0.7992], ["O", 0.5083, 0.02, 0.6362], ["O", 0.1055, 0.8256, 0.9608], ["O", 0.1234, 0.6552, 0.7716], ["O", 0.7331, 0.0294, 0.9697], ["O", 0.8287, 0.0044, 0.8814], ["B", 0.4849, 0.6964, 0.9], ["B", 0.3624, 0.5714, 0.9476], ["O", 0.7771, 0.7736, 0.6774], ["B", 0.1387, 0.4783, 0.8292], ["O", 0.0238, 0.344, 0.8257], ["O", 0.3368, 0.0086, 0.7925], ["O", 0.7448, 0.9058, 0.764], ["O", 0.075, 0.2388, 0.964], ["B", 0.3377, 0.7989, 0.6963], ["N", 0.9318, 0.0847, 0.9257], ["O", 0.725, 0.757, 0.7256], ["O", 0.7725, 0.7519, 0.8557], ["O", 0.7252, 0.9687, 0.7162], ["O", 0.377, 0.3575, 0.8386], ["O", 0.0091, 0.1297, 0.6965], ["O", 0.8781, 0.3872, 0.9208], ["O", 0.6196, 0.2689, 0.6361], ["O", 0.7666, 0.0291, 0.6634], ["O", 0.2245, 0.7317, 0.6774], ["O", 0.8629, 0.726, 0.9606], ["B", 0.4634, 0.3949, 0.782], ["O", 0.0525, 0.5322, 0.7275], ["O", 0.6893, 0.4361, 0.8961], ["O", 0.5823, 0.8013, 0.6327], ["O", 0.1309, 0.8044, 0.8072], ["O", 0.6812, 0.7836, 0.9573], ["O", 0.2899, 0.2654, 0.7336], ["O", 0.4714, 0.9971, 0.9579], ["O", 0.6013, 0.4737, 0.788], ["B", 0.4369, 0.2341, 0.9321], ["Ti", 0.5758, 0.9157, 0.6574], ["B", 0.0609, 0.0379, 0.6985], ["N", 0.2649, 0.4986, 0.8423], ["O", 0.6051, 0.8226, 0.9072], ["B", 0.4178, 0.5492, 0.708], ["B", 0.4979, 0.1491, 0.6404], ["B", 0.8716, 0.7164, 0.8605], ["Ti", 0.6789, 0.8397, 0.8662], ["Ti", 0.2165, 0.9358, 0.7122], ["O", 0.1752, 0.2732, 0.8677], ["O", 0.3024, 0.5035, 0.7211], ["O", 0.8558, 0.3588, 0.8642], ["N", 0.123, 0.2083, 0.7809], ["B", 0.1292, 0.683, 0.8005], ["N", 0.1578, 0.0276, 0.6809], ["B", 0.3844, 0.239, 0.8441], ["O", 0.8344, 0.2303, 0.7298], ["O", 0.0358, 0.735, 0.715], ["Ti", 0.7279, 0.4382, 0.7712]]}, "structure_after_r2scan": {"lattice_angstrom": [[9.567, 5.524, 0.0], [-9.567, 5.524, 0.0], [0.0, 0.0, 46.944]], "sites_fractional": [["Ga", 0.9966, 0.4982, 0.5976], ["Ga", 0.1678, 0.8323, 0.596], ["Ga", 0.9881, 0.9894, 0.6], ["Ga", 0.1516, 0.3221, 0.6012], ["Ga", 0.3296, 0.6649, 0.5958], ["Ga", 0.3284, 0.161, 0.6021], ["Ga", 0.4969, 0.4971, 0.5918], ["Ga", 0.661, 0.8313, 0.5967], ["Ga", 0.4996, 0.9996, 0.5958], ["Ga", 0.6636, 0.3276, 0.5989], ["Ga", 0.8344, 0.6696, 0.599], ["Ga", 0.8404, 0.1651, 0.5954], ["N", 0.1613, 0.6611, 0.583], ["N", 0.3337, 0.0009, 0.5834], ["N", 0.1621, 0.1616, 0.5872], ["N", 0.3294, 0.4966, 0.5842], ["N", 0.4927, 0.8308, 0.5829], ["N", 0.4965, 0.3291, 0.5847], ["N", 0.6648, 0.6652, 0.5841], ["N", 0.8257, 0.9921, 0.5819], ["N", 0.6709, 0.1654, 0.5836], ["N", 0.8294, 0.4979, 0.5863], ["N", 0.0007, 0.8316, 0.5838], ["N", 0.0008, 0.3382, 0.583], ["Ga", 0.1654, 0.666, 0.5419], ["Ga", 0.3333, 0.0006, 0.5424], ["Ga", 0.1663, 0.1659, 0.5443], ["Ga", 0.3312, 0.4991, 0.5422], ["Ga", 0.4993, 0.8335, 0.5417], ["Ga", 0.4989, 0.3306, 0.5425], ["Ga", 0.6679, 0.668, 0.542], ["Ga", 0.8329, 0.9991, 0.5417], ["Ga", 0.6679, 0.1665, 0.5423], ["Ga", 0.833, 0.4998, 0.5433], ["Ga", 0.0003, 0.834, 0.5427], ["Ga", 0.001, 0.3346, 0.5421], ["N", 0.0, 0.5, 0.5287], ["N", 0.1667, 0.8333, 0.5287], ["N", 0.0, 0.0, 0.5287], ["N", 0.1667, 0.3333, 0.5287], ["N", 0.3333, 0.6667, 0.5287], ["N", 0.3333, 0.1667, 0.5287], ["N", 0.5, 0.5, 0.5287], ["N", 0.6667, 0.8333, 0.5287], ["N", 0.5, 0.0, 0.5287], ["N", 0.6667, 0.3333, 0.5287], ["N", 0.8333, 0.6667, 0.5287], ["N", 0.8333, 0.1667, 0.5287], ["Ga", 0.0, 0.5, 0.487], ["Ga", 0.1667, 0.8333, 0.487], ["Ga", 0.0, 0.0, 0.487], ["Ga", 0.1667, 0.3333, 0.487], ["Ga", 0.3333, 0.6667, 0.487], ["Ga", 0.3333, 0.1667, 0.487], ["Ga", 0.5, 0.5, 0.487], ["Ga", 0.6667, 0.8333, 0.487], ["Ga", 0.5, 0.0, 0.487], ["Ga", 0.6667, 0.3333, 0.487], ["Ga", 0.8333, 0.6667, 0.487], ["Ga", 0.8333, 0.1667, 0.487], ["N", 0.1667, 0.6667, 0.4734], ["N", 0.3333, 1.0, 0.4734], ["N", 0.1667, 0.1667, 0.4734], ["N", 0.3333, 0.5, 0.4734], ["N", 0.5, 0.8333, 0.4734], ["N", 0.5, 0.3333, 0.4734], ["N", 0.6667, 0.6667, 0.4734], ["N", 0.8333, 1.0, 0.4734], ["N", 0.6667, 0.1667, 0.4734], ["N", 0.8333, 0.5, 0.4734], ["N", 0.0, 0.8333, 0.4734], ["N", 1.0, 0.3333, 0.4734], ["Ga", 0.1667, 0.6667, 0.4317], ["Ga", 0.3333, 1.0, 0.4317], ["Ga", 0.1667, 0.1667, 0.4317], ["Ga", 0.3333, 0.5, 0.4317], ["Ga", 0.5, 0.8333, 0.4317], ["Ga", 0.5, 0.3333, 0.4317], ["Ga", 0.6667, 0.6667, 0.4317], ["Ga", 0.8333, 1.0, 0.4317], ["Ga", 0.6667, 0.1667, 0.4317], ["Ga", 0.8333, 0.5, 0.4317], ["Ga", 0.0, 0.8333, 0.4317], ["Ga", 1.0, 0.3333, 0.4317], ["N", 0.0, 0.5, 0.4181], ["N", 0.1667, 0.8333, 0.4181], ["N", 0.0, 0.0, 0.4181], ["N", 0.1667, 0.3333, 0.4181], ["N", 0.3333, 0.6667, 0.4181], ["N", 0.3333, 0.1667, 0.4181], ["N", 0.5, 0.5, 0.4181], ["N", 0.6667, 0.8333, 0.4181], ["N", 0.5, 0.0, 0.4181], ["N", 0.6667, 0.3333, 0.4181], ["N", 0.8333, 0.6667, 0.4181], ["N", 0.8333, 0.1667, 0.4181], ["Ga", 0.0, 0.5, 0.3764], ["Ga", 0.1667, 0.8333, 0.3764], ["Ga", 0.0, 0.0, 0.3764], ["Ga", 0.1667, 0.3333, 0.3764], ["Ga", 0.3333, 0.6667, 0.3764], ["Ga", 0.3333, 0.1667, 0.3764], ["Ga", 0.5, 0.5, 0.3764], ["Ga", 0.6667, 0.8333, 0.3764], ["Ga", 0.5, 0.0, 0.3764], ["Ga", 0.6667, 0.3333, 0.3764], ["Ga", 0.8333, 0.6667, 0.3764], ["Ga", 0.8333, 0.1667, 0.3764], ["N", 0.1667, 0.6667, 0.3627], ["N", 0.3333, 1.0, 0.3627], ["N", 0.1667, 0.1667, 0.3627], ["N", 0.3333, 0.5, 0.3627], ["N", 0.5, 0.8333, 0.3627], ["N", 0.5, 0.3333, 0.3627], ["N", 0.6667, 0.6667, 0.3627], ["N", 0.8333, 1.0, 0.3627], ["N", 0.6667, 0.1667, 0.3627], ["N", 0.8333, 0.5, 0.3627], ["N", 0.0, 0.8333, 0.3627], ["N", 1.0, 0.3333, 0.3627], ["H", 0.3333, 1.0, 0.341], ["H", 0.1667, 0.1667, 0.341], ["H", 0.3333, 0.5, 0.341], ["H", 0.5, 0.8333, 0.341], ["H", 0.6667, 0.6667, 0.341], ["H", 0.6667, 0.1667, 0.341], ["H", 0.8333, 0.5, 0.341], ["H", 0.0, 0.8333, 0.341], ["H", 1.0, 0.3333, 0.341], ["Ga", 0.0021, 0.502, 0.0018], ["Ga", 0.1689, 0.8371, 0.0024], ["Ga", 0.0104, 0.0078, 0.0036], ["Ga", 0.1616, 0.3285, 0.9988], ["Ga", 0.3272, 0.6593, 0.9998], ["Ga", 0.342, 0.1759, 0.999], ["Ga", 0.4911, 0.5059, 0.0006], ["Ga", 0.6804, 0.8498, 0.9949], ["Ga", 0.5072, 0.0021, 0.9962], ["Ga", 0.6818, 0.3413, 0.9995], ["Ga", 0.8342, 0.6719, 0.0036], ["Ga", 0.8295, 0.1557, 0.9991], ["N", 0.1679, 0.6711, 0.0141], ["N", 0.3384, 0.0053, 0.0116], ["N", 0.1792, 0.1732, 0.0149], ["N", 0.3229, 0.4952, 0.0158], ["N", 0.5018, 0.8318, 0.0105], ["N", 0.5106, 0.3423, 0.0119], ["N", 0.6653, 0.67, 0.0129], ["N", 0.8418, 0.9998, 0.0158], ["N", 0.6673, 0.1681, 0.013], ["N", 0.8403, 0.5091, 0.0148], ["N", 0.0034, 0.8348, 0.0157], ["N", 0.9942, 0.3308, 0.0129], ["Ga", 0.1674, 0.6671, 0.0557], ["Ga", 0.3354, 0.002, 0.0545], ["Ga", 0.1692, 0.1686, 0.0557], ["Ga", 0.3313, 0.499, 0.056], ["Ga", 0.5012, 0.8334, 0.0533], ["Ga", 0.5019, 0.335, 0.0543], ["Ga", 0.6656, 0.6678, 0.0547], ["Ga", 0.8331, 0.9992, 0.056], ["Ga", 0.6665, 0.1663, 0.0545], ["Ga", 0.8339, 0.5007, 0.056], ["Ga", 0.0004, 0.8337, 0.0566], ["Ga", 0.999, 0.3317, 0.0548], ["N", 0.0, 0.5, 0.069], ["N", 0.1667, 0.8333, 0.069], ["N", 0.0, 0.0, 0.069], ["N", 0.1667, 0.3333, 0.069], ["N", 0.3333, 0.6667, 0.069], ["N", 0.3333, 0.1667, 0.069], ["N", 0.5, 0.5, 0.069], ["N", 0.6667, 0.8333, 0.069], ["N", 0.5, 0.0, 0.069], ["N", 0.6667, 0.3333, 0.069], ["N", 0.8333, 0.6667, 0.069], ["N", 0.8333, 0.1667, 0.069], ["Ga", 0.0, 0.5, 0.1106], ["Ga", 0.1667, 0.8333, 0.1106], ["Ga", 0.0, 0.0, 0.1106], ["Ga", 0.1667, 0.3333, 0.1106], ["Ga", 0.3333, 0.6667, 0.1106], ["Ga", 0.3333, 0.1667, 0.1106], ["Ga", 0.5, 0.5, 0.1106], ["Ga", 0.6667, 0.8333, 0.1106], ["Ga", 0.5, 0.0, 0.1106], ["Ga", 0.6667, 0.3333, 0.1106], ["Ga", 0.8333, 0.6667, 0.1106], ["Ga", 0.8333, 0.1667, 0.1106], ["N", 0.1667, 0.6667, 0.1243], ["N", 0.3333, 1.0, 0.1243], ["N", 0.1667, 0.1667, 0.1243], ["N", 0.3333, 0.5, 0.1243], ["N", 0.5, 0.8333, 0.1243], ["N", 0.5, 0.3333, 0.1243], ["N", 0.6667, 0.6667, 0.1243], ["N", 0.8333, 1.0, 0.1243], ["N", 0.6667, 0.1667, 0.1243], ["N", 0.8333, 0.5, 0.1243], ["N", 0.0, 0.8333, 0.1243], ["N", 1.0, 0.3333, 0.1243], ["Ga", 0.1667, 0.6667, 0.166], ["Ga", 0.3333, 1.0, 0.166], ["Ga", 0.1667, 0.1667, 0.166], ["Ga", 0.3333, 0.5, 0.166], ["Ga", 0.5, 0.8333, 0.166], ["Ga", 0.5, 0.3333, 0.166], ["Ga", 0.6667, 0.6667, 0.166], ["Ga", 0.8333, 1.0, 0.166], ["Ga", 0.6667, 0.1667, 0.166], ["Ga", 0.8333, 0.5, 0.166], ["Ga", 0.0, 0.8333, 0.166], ["Ga", 1.0, 0.3333, 0.166], ["N", 0.0, 0.5, 0.1796], ["N", 0.1667, 0.8333, 0.1796], ["N", 0.0, 0.0, 0.1796], ["N", 0.1667, 0.3333, 0.1796], ["N", 0.3333, 0.6667, 0.1796], ["N", 0.3333, 0.1667, 0.1796], ["N", 0.5, 0.5, 0.1796], ["N", 0.6667, 0.8333, 0.1796], ["N", 0.5, 0.0, 0.1796], ["N", 0.6667, 0.3333, 0.1796], ["N", 0.8333, 0.6667, 0.1796], ["N", 0.8333, 0.1667, 0.1796], ["Ga", 0.0, 0.5, 0.2213], ["Ga", 0.1667, 0.8333, 0.2213], ["Ga", 0.0, 0.0, 0.2213], ["Ga", 0.1667, 0.3333, 0.2213], ["Ga", 0.3333, 0.6667, 0.2213], ["Ga", 0.3333, 0.1667, 0.2213], ["Ga", 0.5, 0.5, 0.2213], ["Ga", 0.6667, 0.8333, 0.2213], ["Ga", 0.5, 0.0, 0.2213], ["Ga", 0.6667, 0.3333, 0.2213], ["Ga", 0.8333, 0.6667, 0.2213], ["Ga", 0.8333, 0.1667, 0.2213], ["N", 0.1667, 0.6667, 0.2349], ["N", 0.3333, 1.0, 0.2349], ["N", 0.1667, 0.1667, 0.2349], ["N", 0.3333, 0.5, 0.2349], ["N", 0.5, 0.8333, 0.2349], ["N", 0.5, 0.3333, 0.2349], ["N", 0.6667, 0.6667, 0.2349], ["N", 0.8333, 1.0, 0.2349], ["N", 0.6667, 0.1667, 0.2349], ["N", 0.8333, 0.5, 0.2349], ["N", 0.0, 0.8333, 0.2349], ["N", 1.0, 0.3333, 0.2349], ["H", 0.3333, 1.0, 0.2567], ["H", 0.1667, 0.1667, 0.2567], ["H", 0.3333, 0.5, 0.2567], ["H", 0.5, 0.8333, 0.2567], ["H", 0.6667, 0.6667, 0.2567], ["H", 0.6667, 0.1667, 0.2567], ["H", 0.8333, 0.5, 0.2567], ["H", 0.0, 0.8333, 0.2567], ["H", 1.0, 0.3333, 0.2567], ["B", 0.5446, 0.0823, 0.9345], ["O", 0.4252, 0.4879, 0.7794], ["O", 0.0326, 0.4953, 0.6415], ["Ti", 0.8748, 0.1639, 0.6999], ["O", 0.0384, 0.9737, 0.7225], ["N", 0.4229, 0.4949, 0.9625], ["O", 0.0147, 0.5211, 0.961], ["Ti", 0.267, 0.4004, 0.7585], ["B", 0.3496, 0.2113, 0.751], ["Ti", 0.7429, 0.0037, 0.9289], ["O", 0.6916, 0.6101, 0.9258], ["B", 0.405, 0.6547, 0.8463], ["O", 0.4751, 0.8277, 0.6863], ["B", 0.0837, 0.9212, 0.8944], ["N", 0.1253, 0.4501, 0.7699], ["N", 0.2679, 0.5985, 0.9616], ["O", 0.7584, 0.3738, 0.9632], ["B", 0.5266, 0.12, 0.8421], ["B", 0.2931, 0.3897, 0.8502], ["B", 0.1201, 0.5693, 0.7595], ["B", 0.1684, 0.5111, 0.6402], ["O", 0.1741, 0.9175, 0.915], ["O", 0.1494, 0.04, 0.811], ["O", 0.3346, 0.8568, 0.7218], ["B", 0.0241, 0.1161, 0.9511], ["B", 0.0378, 0.6273, 0.7127], ["N", 0.4839, 0.3766, 0.9223], ["O", 0.8339, 0.6032, 0.7446], ["O", 0.3907, 0.0533, 0.6844], ["O", 0.3744, 0.2403, 0.9586], ["N", 0.3721, 0.1444, 0.6399], ["B", 0.3077, 0.0855, 0.6675], ["B", 0.6259, 0.4763, 0.9131], ["B", 0.8047, 0.2511, 0.7556], ["Ti", 0.922, 0.788, 0.7385], ["B", 0.9565, 0.4495, 0.6717], ["O", 0.8957, 0.3152, 0.6761], ["N", 0.5636, 0.6212, 0.6938], ["O", 0.1999, 0.4127, 0.6361], ["Ti", 0.0151, 0.2914, 0.7921], ["O", 0.9748, 0.5597, 0.687], ["O", 0.1833, 0.8176, 0.6341], ["N", 0.1295, 0.609, 0.8264], ["B", 0.8744, 0.4215, 0.9463], ["B", 0.2292, 0.7493, 0.6496], ["N", 0.5017, 0.6972, 0.8697], ["B", 0.6984, 0.7261, 0.6974], ["B", 0.2134, 0.9621, 0.8047], ["B", 0.8872, 0.0521, 0.6437], ["O", 0.4738, 0.1461, 0.9219], ["O", 0.8727, 0.4741, 0.7985], ["O", 0.9475, 0.1704, 0.6269], ["O", 0.4188, 0.7565, 0.8274], ["B", 0.0955, 0.1114, 0.7978], ["O", 0.661, 0.9154, 0.8335], ["B", 0.1572, 0.8157, 0.933], ["B", 0.7493, 0.9135, 0.7341], ["O", 0.8956, 0.6234, 0.8491], ["B", 0.154, 0.6061, 0.9492], ["N", 0.6705, 0.115, 0.92], ["N", 0.4323, 0.2657, 0.7772], ["O", 0.9878, 0.7925, 0.8853], ["O", 0.9189, 0.8533, 0.7737], ["N", 0.4803, 0.2066, 0.8275], ["O", 0.7177, 0.3045, 0.7521], ["Ti", 0.9335, 0.4938, 0.8356], ["B", 0.9611, 0.0596, 0.8972], ["B", 0.9983, 0.8599, 0.9602], ["O", 0.8301, 0.2142, 0.7813], ["N", 0.025, 0.9951, 0.9634], ["O", 0.8288, 0.6853, 0.637], ["O", 0.2734, 0.6547, 0.6364], ["N", 0.9106, 0.9397, 0.6371], ["B", 0.2003, 0.1675, 0.8739], ["O", 0.4103, 0.6203, 0.9194], ["B", 0.8481, 0.8021, 0.6507], ["O", 0.501, 0.9981, 0.8294], ["N", 0.0861, 0.051, 0.8877], ["Ti", 0.7319, 0.2889, 0.8909], ["B", 0.5278, 0.8922, 0.83], ["O", 0.5891, 0.1616, 0.8678], ["B", 0.7359, 0.7036, 0.9471], ["O", 0.1711, 0.7031, 0.9287], ["O", 0.3191, 0.1635, 0.8666], ["O", 0.3105, 0.0794, 0.7417], ["B", 0.8762, 0.9487, 0.7788], ["B", 0.4243, 0.1686, 0.7984], ["B", 0.4255, 0.3882, 0.9482], ["O", 0.9456, 0.0516, 0.7987], ["O", 0.5179, 0.0246, 0.6365], ["O", 0.1119, 0.8288, 0.9614], ["O", 0.1515, 0.6855, 0.7754], ["O", 0.7415, 0.0292, 0.9691], ["O", 0.8435, 0.0215, 0.8814], ["B", 0.5045, 0.7085, 0.8996], ["B", 0.3732, 0.5791, 0.9468], ["O", 0.8074, 0.7932, 0.6787], ["B", 0.1618, 0.5005, 0.8312], ["O", 0.0422, 0.3677, 0.8284], ["O", 0.3425, 0.0268, 0.7931], ["O", 0.7774, 0.9536, 0.7618], ["O", 0.08, 0.2421, 0.9648], ["B", 0.3531, 0.8139, 0.697], ["N", 0.9461, 0.0944, 0.9255], ["O", 0.7487, 0.7886, 0.7261], ["O", 0.7948, 0.7633, 0.8574], ["O", 0.7309, 0.9877, 0.7137], ["O", 0.4004, 0.3725, 0.8397], ["O", 0.0266, 0.1473, 0.6945], ["O", 0.884, 0.3916, 0.9201], ["O", 0.631, 0.2741, 0.6362], ["O", 0.7837, 0.044, 0.662], ["O", 0.2389, 0.7547, 0.678], ["O", 0.8689, 0.7301, 0.9608], ["B", 0.4937, 0.4161, 0.784], ["O", 0.076, 0.5599, 0.7313], ["O", 0.6904, 0.4348, 0.8952], ["O", 0.5961, 0.8126, 0.6336], ["O", 0.1467, 0.826, 0.8121], ["O", 0.6803, 0.7761, 0.9582], ["O", 0.3108, 0.2896, 0.7354], ["O", 0.48, 0.0019, 0.958], ["O", 0.6308, 0.4895, 0.7914], ["B", 0.4436, 0.2379, 0.9317], ["Ti", 0.5916, 0.9266, 0.6589], ["B", 0.0827, 0.0598, 0.6987], ["N", 0.288, 0.5141, 0.8426], ["O", 0.6286, 0.8306, 0.9073], ["B", 0.4508, 0.5769, 0.7098], ["B", 0.5086, 0.155, 0.6406], ["B", 0.8922, 0.7271, 0.8633], ["Ti", 0.7004, 0.8519, 0.8654], ["Ti", 0.2402, 0.9598, 0.7131], ["O", 0.1912, 0.2846, 0.8667], ["O", 0.3394, 0.5372, 0.7239], ["O", 0.8555, 0.3563, 0.863], ["N", 0.1583, 0.2435, 0.7845], ["B", 0.1513, 0.7085, 0.8045], ["N", 0.18, 0.0477, 0.6816], ["B", 0.4052, 0.2526, 0.8453], ["O", 0.8811, 0.246, 0.7325], ["O", 0.0594, 0.761, 0.7169], ["Ti", 0.7559, 0.4633, 0.7717]]}, "definitions": "The barrier for holes is the channel's valence edge less the insulator's, and that for electrons is the insulator's conduction edge less the channel's. By our own rule, the glass's valence edge passes over one filled level for every 20 anions, which in oxides usually puts it 0.2 to 0.7 eV under the highest, and with nitrogen can put it further. Its conduction edge passes over up to as many empty levels that are spread over fewer than ten atoms.", "run_times": ["r²SCAN and HSE06 on the channel's crystal (4 atoms): 11 s on 16 vCPUs (Intel Xeon).", "melt, quench and vibrations of the glass with PET-MAD, 6 runs (135 atoms): 2,912 to 3,465 s each on 4 vCPUs (AMD EPYC).", "r²SCAN relaxation of the glass in the DFT code, 6 runs (135 atoms): 243 to 1,146 s each on 16 vCPUs (AMD EPYC, Intel Xeon).", "levels of the glass in the DFT code, once with HSE06 and twice with dielectric-dependent PBE0, 6 runs (135 atoms): 278 to 754 s each on 16 vCPUs (AMD EPYC, Intel Xeon).", "melt and quench of the insulator on the channel with PET-MAD, 10 runs (311 atoms): 881 to 1,618 s each on 16 vCPUs (AMD EPYC, Intel Xeon).", "r²SCAN relaxation of the stack in the DFT code, 10 runs (401 atoms): 342 to 1,033 s each on 16 vCPUs (AMD EPYC, Intel Xeon)."]}